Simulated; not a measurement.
{"formula": "Ca2Co3As4", "space_group": "P-4m2", "property": "magnetic moments under pressure", "method": {"name": "r²SCAN, from cells of slightly less and more volume with the shape and atoms relaxed, at 0 K", "program": "dft", "known_error": "In our tests of r²SCAN on three strongly magnetic metals, the net moment's fall with pressure was within 12% of the measured one in two of them, but three times too small in YFe₂, and in 29 crystals whose d ln m/d ln V was 1 or more, another meta-GGA found no magnetic order in half, and typically differed by a factor of two in the rest."}, "notes": ["The remaining notes are on the crystal's structure and ground state.", "r²SCAN puts the magnetic metals Cr, Fe and Co too low in energy beside many of their compounds, so one that has been made can seem unstable, most of all where that element is among its competing phases.", "r²SCAN can give a metal moments that are too large, or that the real one lacks, and can choose the wrong order."], "values": {"log_moment_slope_with_log_volume": 2.2, "hydrostatic_bulk_modulus_GPa": 88.4}, "structure": {"cell": {"a": 4.003, "c": 9.813}, "sites": [["Ca", "2g", 0, 0.5, 0.2594], ["Co", "1a", 0, 0, 0], ["Co", "1b", 0.5, 0.5, 0], ["Co", "1c", 0.5, 0.5, 0.5], ["As", "2g", 0, 0.5, 0.6075], ["As", "2g", 0, 0.5, 0.8812]], "relaxed_in": "r²SCAN", "starting_structure": "a calculated one, made by putting other elements into a structure from the Materials Project or the Crystallography Open Database and relaxing it with the learned potential PET-OMat"}, "ground_state": {"method": "r²SCAN", "program": "dft", "energy_above_hull_meV_per_atom": 56, "magnetic_order": "ferromagnetic"}, "notes_on_the_results": {"notes": ["With 2% less and more volume (steps of 0.02 in ln V), and the shape and atoms relaxed, in the same magnetic order, the pressure changes by +1.86 and −1.68 GPa, which is a bulk modulus of 88.4 GPa. Each 1% of volume changes a by 0.29% and c by 0.43%.", "The integral of the spin density's size, which is 0.33 μB per atom, changes by −4.61% when squeezed and by +4.19% when stretched, so d ln m/d ln V is 2.20. The net moment changes by −0.124 and +0.111 μB per formula unit."]}, "run_times": {"this_property": ["r²SCAN relaxation in a fixed cell, 7 runs (9 atoms, 576 k-points, spin-polarised): from 19 s (2 steps) to 67 s (3 steps) on 16 vCPUs, summing to 4.3 min."]}}